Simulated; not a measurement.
{"formula": "Mo3Pt", "space_group": "Pm-3n", "property": "electron–phonon coupling and superconductivity", "method": {"name": "An attempt at harmonic phonons and their coupling to the electrons by linear response in r²SCAN, without spin–orbit coupling", "program": "dft", "known_error": "In our tests, several metals that have been made had an imaginary phonon in PBEsol, and of the 48 that didn't, three had one in r²SCAN."}, "caution": "The crystal's structure or ground state is in some doubt; see the notes after the results.", "structure": {"cell": {"a": 4.985}, "sites": [["Mo", "6c", 0.25, 0, 0.5], ["Pt", "2a", 0, 0, 0]], "relaxed_in": "r²SCAN", "starting_structure": "a calculated one from the Materials Project"}, "values": {"electron_phonon_coupling_lambda": null, "superconducting_temperature_K": null}, "ground_state": {"method": "r²SCAN", "program": "dft", "energy_above_hull_meV_per_atom": 70, "magnetic_order": "none"}, "notes_on_the_results": {"notes": ["No value is given. In r²SCAN it has an imaginary harmonic phonon, of 3.4i meV at q = (0.33, 0.33, 0) in the reciprocal axes of the cell that is given. The crystal may distort, or be held by its atoms' own motion, or the functional may be wrong. A mode this small can also come from too few k-points. In that phonon, Mo has 76% of the atoms' mean square displacement and Pt 24%. Of the mean square motion between Mo and its nearest neighbours (Mo), nearly all is across the bonds. Spin–orbit coupling is left out, which may matter with Pt.", "The remaining notes are on the crystal's structure and ground state.", "Learned potentials relaxed some other structures of this formula and put them higher, and DFT didn't calculate them, so one may still be lower."]}, "run_times": {"this_property": ["r²SCAN single point, 2 runs (8 atoms): 5 s (5×5×5 k-mesh) and 16 s (686 k-points) on 4 vCPUs (Intel Xeon Platinum 8175M).", "r²SCAN relaxation (8 atoms, 500 k-points, 4 steps): 19 s on 4 vCPUs (Intel Xeon Platinum 8124M).", "r²SCAN DFPT electron–phonon coupling with its ground state, Boltzmann resistivity and Eliashberg equations, stopped early after an imaginary phonon (8 atoms, 6×6×6 k-mesh, 3×3×3 q-mesh): 2.0 min on 60 vCPUs (AMD EPYC).", "Together these used 2.1 vCPU-hours."]}}